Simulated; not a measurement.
{"step": "CH3CH2CH2* → CH3CHCH2* + H*", "face": "Co(0001)", "about": "Part of a network of reactions for the thermal atomic layer deposition of Co on itself. The slab was cut from the crystal at rev-vdW-DF2's lattice (a = 2.478, c = 4.003 Å), and is 6.0 Å thick, with its lowest 50% of atoms held. It's a magnet in rev-vdW-DF2, with up to 1.7 μB on an atom, and the learned potentials that proposed its structures take no spin. In rev-vdW-DF2's tests of this slab with Cl, CO and an adatom, a finer k-mesh than the energies' moved an energy of adsorption by up to 0.02 eV (1.2%), a wider cell (where the site was the same) by 0.01 eV (0.7%), and more held layers by 0.02 eV (0.9%), where the percentages are of those energies' mean size. r²SCAN+rVV10 makes the clean slab a stronger magnet than rev-vdW-DF2 does (1.80 μB an atom against 1.67), and can stand apart on it: counted from CH₄ and H₂, it puts a C atom 0.67 eV higher, against at most 0.13 on the pure metals without spin.", "method": "Plane-wave PAW DFT in our DFT code. rev-vdW-DF2 made the structures and vibrations, from starts that learned potentials proposed, and r²SCAN+rVV10, optB88-vdW and RPBE are single points on those structures. optB88-vdW is close kin to rev-vdW-DF2, so their agreement shows little, and RPBE has no dispersion, so it binds large fragments too weakly. A star marks what is adsorbed. Each fragment is alone in its cell on a clean face, where a film that grows is crowded and rough. Energies are electronic, with no zero-point energy unless they say so. The slab is Co64, with its lowest 32 atoms held, in a cell of 0.85 nm² by 22.5 Å, with a dipole correction. Its k-mesh is 2×2 shifted for structures and 3×3 shifted for energies, which are extrapolated from a Gaussian smearing of 0.2 eV. Each energy had a search for lower electronic states. rev-vdW-DF2's also tested for a magnet, and the other methods have spin only where it found one. Wavenumbers are with the slab held still, so by the reduced mass the stretch of a bond to one of its atoms is too low, by up to about half where that atom is much the lighter. Reactants and products are each at their lowest found, and apart, from runs that aren't among those timed here. Atoms count as bonded within 1.22 times the sum of their covalent radii plus 0.1 Å, and hollows of different stacking aren't told apart.", "search": "The learned potential PET-MAD began 36 scans and 80 guesses with the bonds half made, and refined the lowest, which it also tried at 24 other places. Another learned potential climbed from 32 copies of the lowest tops. DFT tried 1 of the lowest paths, and a lower one may exist. Moves between sites and conformers are taken to be faster than the step. One calculator jumped between all these structures, which is the likely cause of any warning on its trajectory's energy.", "known_errors": ["Against 15 barriers of small molecules on Ru, Rh, Ir and NiAl, derived from measurements (three are those of functionals that match molecular beams, one of them RPBE), the mean absolute error was 0.41 eV (46% of the mean size) in rev-vdW-DF2, 0.50 (55%) in r²SCAN+rVV10, 0.35 (39%) in optB88-vdW and 0.16 (18%) in RPBE. On average rev-vdW-DF2 put the 7 from the gas 0.56 eV (77%) too low, the 5 splittings on the surface 0.29 eV (31%) too low and the 3 recombinations 0.28 eV (22%) too high. In rev-vdW-DF2, 29 differences between them of over 0.2 eV (0.87 on average) were 58% off, and 86% had the right sign. So rev-vdW-DF2 missed our pass mark (0.2 eV and 25%, with differences under 50% off and 85% right in sign). RPBE met it. Trends between faces are barely tested. No measured case had a halogen, a precursor or a large ligand, or was on Mo or a silicide.", "A random 162 steps were searched again on PET-MAD alone, about three times as hard and from another seed. In rev-vdW-DF2 its top was over 0.1 eV lower (about 14% of a typical barrier) in 24, and that much higher in 11. Only 10 of the lower ones were converged saddles that lead to the products, and those were at most 0.5 eV lower.", "As a test of the program alone, VASP made r²SCAN+rVV10 single points on the same structures for 1099 steps of smaller fragments without spin. Its barriers differed from our DFT code's by a mean 0.004 eV (0.6% of their mean size), and by at most 0.03."], "outcome": "The top is a saddle that was converged on DFT's forces, with a negative curvature along its mode. DFT relaxations from its two sides gave the structures before and after it. Those could stop at 0.05 eV/Å, so either may be a shelf and no true minimum.", "top_above_the_reactants_eV": {"rev-vdW-DF2": 0.15, "r²SCAN+rVV10": 0.14, "optB88-vdW": 0.2, "RPBE": 0.25, "range": "0.11 eV, 59% of their mean size (0.06 eV without RPBE)"}, "reaction_energy_eV": {"rev-vdW-DF2": -0.35, "r²SCAN+rVV10": -0.37, "optB88-vdW": -0.33, "RPBE": -0.23, "range": "0.14 eV, 44% of their mean size (0.04 eV without RPBE)", "signs": "agree"}, "rates": {"about": "By transition-state theory, at kT/h over the highest in free energy of the top and the two sides, with no tunnelling, diffusion or count of equivalent paths. Where two fragments meet, a constant is per site, and is to be multiplied by both coverages. The adsorbate's atoms vibrate harmonically on a rigid slab, with imaginary modes and those under 50 cm⁻¹ raised to that, which understates the entropy of what is loosely bound.", "°C": [200, 300, 400], "forward": {"rev-vdW-DF2_zero_point_change_to_the_top_eV": -0.11, "rev-vdW-DF2_prefactor_over_the_top_at_300_°C_per_s": "4.6e+12", "log10_rate_constant_per_s": {"rev-vdW-DF2": [12.2, 12.3, 12.4], "r²SCAN+rVV10": [12.3, 12.4, 12.5], "optB88-vdW": [11.6, 11.9, 12.0], "RPBE": [11.1, 11.4, 11.7], "range": [1.2, 1.0, 0.8], "range_without_RPBE": [0.7, 0.5, 0.5]}}, "backward": {"rev-vdW-DF2_zero_point_change_to_the_top_eV": -0.01, "rev-vdW-DF2_prefactor_over_the_top_at_300_°C_per_s": "7.8e+12", "log10_rate_constant_per_s": {"rev-vdW-DF2": [7.6, 8.5, 9.2], "r²SCAN+rVV10": [7.5, 8.4, 9.1], "optB88-vdW": [7.3, 8.3, 9.0], "RPBE": [7.8, 8.7, 9.4], "range": [0.5, 0.4, 0.4], "range_without_RPBE": [0.3, 0.2, 0.2]}}}, "in_rev-vdW-DF2": {"apart": {"CH3CH2CH2*": "C to 3 Co; C to 1 Co; H to 1 Co", "CH3CHCH2*": "C to 3 Co; C to 1 Co", "H*": "H to 3 Co"}, "along_the_path": {"before": {"eV_against_the_top_on_the_structures_mesh": -0.14, "parting_C4–H5_Å": 1.16, "bonded": "C to 3 Co; C to 1 Co; H to 1 Co"}, "top": {"eV_against_the_top_on_the_structures_mesh": 0.0, "parting_C4–H5_Å": 1.47, "bonded": "C to 3 Co; C to 1 Co; H to 1 Co"}, "after": {"eV_against_the_top_on_the_structures_mesh": -0.35, "parting_C4–H5_Å": 2.26, "bonded": "C to 3 Co; C to 1 Co; H to 3 Co"}}, "at_the_top": {"bonds_to_the_slab_Å": {"C1–Co(s)": [2.08, 2.18, 2.19], "C4–Co(s)": [2.1], "H5–Co(s)": [1.59]}, "own_bonds_Å": {"C1–C4": 1.48, "C4–C7": 1.52}, "bader_charge_e": -0.35, "bader_charges_e": {"C1": -0.33, "C4": -0.07, "C7": 0.03}, "work_function_eV": {"clean": 5.21, "with_it": 4.26}, "d_band_centre_of_the_bonded_atoms_when_clean_eV": -1.39, "moment_of_the_cell_μB": {"clean": 106.89, "with_it": 105.77}, "largest_move_of_a_slab_atom_Å": 0.17, "wavenumbers_cm-1": "831i 81 118 194 209 237 331 440 452 602 669 872 971 997 1048 1094 1114 1160 1271 1309 1359 1421 1430 1692 2642 2698 2914 2972 2993 3006", "structure_Å": "C1 0.00 0.00 1.67; H2 -0.07 1.08 1.98; H3 -0.97 -0.50 1.96; C4 1.18 -0.68 2.26; H5 2.16 -1.26 1.34; H6 0.93 -1.64 2.72; C7 2.11 0.17 3.11; H8 3.07 -0.34 3.29; H9 2.34 1.13 2.62; H10 1.64 0.38 4.08; Co(s) -1.24 -0.71 0.03; Co(s) 0.01 1.46 0.03; Co(s) 1.25 -0.70 0.16"}}, "run_times": ["a search for a fragment's poses with the learned potential PET-MAD (74 atoms): 425 s on 16 vCPUs (AMD EPYC).", "a search for a step's saddles with the learned potential PET-MAD (74 atoms): 1,766 s on 16 vCPUs (AMD EPYC).", "rev-vdW-DF2 search for a saddle and its ends in our DFT code, with the learned potential PET-MAD choosing the steps (74 atoms): 409 s on 16 vCPUs (AMD EPYC).", "rev-vdW-DF2 relaxation of a slab in our DFT code (64 atoms): 82 s on 16 vCPUs (Intel Xeon).", "rev-vdW-DF2 single point on a slab in our DFT code, with a search for lower electronic states, 3 runs (64 to 74 atoms): 138 to 294 s each on 16 vCPUs (Intel Xeon).", "r²SCAN+rVV10 single point on a slab in our DFT code, with a search for lower electronic states, 2 runs (64 to 74 atoms): 241 to 288 s each on 16 vCPUs (AMD EPYC).", "optB88-vdW single point on a slab in our DFT code, with a search for lower electronic states, 2 runs (64 to 74 atoms): 143 to 277 s each on 16 vCPUs (AMD EPYC, Intel Xeon).", "RPBE single point on a slab in our DFT code, with a search for lower electronic states, 2 runs (64 to 74 atoms): 124 to 140 s each on 16 vCPUs (AMD EPYC).", "searches for saddles and their ends with a learned potential, and not DFT (74 atoms): 10 s on one shared H100.", "rev-vdW-DF2 force constants of an adsorbate by finite differences in our DFT code, 2 runs (74 atoms): 767 to 1,210 s each on 16 vCPUs (AMD EPYC, Intel Xeon)."]}